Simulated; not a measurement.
{"formula": "Tl2PtCl6", "space_group": "Fm-3m", "property": "effective masses", "method": {"name": "r²SCAN+rVV10 without spin–orbit coupling or phonons, as the bare bands' conductivity masses, averaged over each edge's carriers at 300 K", "program": "The DFT code and BoltzTraP2 26.3.1", "known_error": "We have no test on the edges of a gap that may lie between d levels, whose masses depend strongly on the functional."}, "notes": ["The distance to the next band is the least at one k-point, among the states within 0.1 eV of the edge.", "Spin–orbit coupling on its heavy atoms can change the masses markedly.", "Coordinates of k are in the reciprocal axes of the conventional cell.", "The remaining notes are on the crystal's structure and ground state.", "In our tests on compounds of Rh, Ir, Pd, Pt or Au with oxygen or a halogen, the gap in r²SCAN+rVV10 was typically 30 to 50% narrower than HSE06's, which may itself be too wide."], "caution": "Some of these results are doubtful; see the notes after them.", "structure": {"cell": {"a": 9.694}, "sites": [["Tl", "8c", 0.25, 0.25, 0.25], ["Pt", "4a", 0, 0, 0], ["Cl", "24e", 0.2399, 0, 0]], "relaxed_in": "r²SCAN+rVV10", "starting_structure": "a measured one from the Crystallography Open Database"}, "values": {"electron_mass_mₑ": 0.65, "electron_density_of_states_mass_mₑ": 1.3, "effective_density_of_conduction_states_at_300_K_per_cm3": 3.7e+19, "conduction_bottom_at": "X", "distance_to_the_next_conduction_band_eV": 0.93, "hole_mass_mₑ": 1.6, "hole_density_of_states_mass_mₑ": 15, "effective_density_of_valence_states_at_300_K_per_cm3": 1.5e+21, "valence_top_at": "near k = (0.71, 0.54, 0.25)", "distance_to_the_next_valence_band_eV": 0.0}, "ground_state": {"method": "r²SCAN+rVV10", "program": "dft", "energy_above_hull_meV_per_atom": 0, "magnetic_order": "none"}, "notes_on_the_results": {"notes": ["HSE06 puts the valence top at W, so the holes' masses may differ from these."]}, "run_times": {"this_property": ["r²SCAN+rVV10 single point with band energies, 2 runs (9 atoms, 4×4×4 k-mesh): 5 s (bands at 1 k-point) and 7 s (bands at 16 k-points) on 4 vCPUs (AMD EPYC).", "r²SCAN+rVV10 single point with band energies, 5 runs (9 atoms, 4×4×4 k-mesh): from 7 s (bands at 87 k-points) to 22 s (bands at 320 k-points) on 16 vCPUs, summing to 52 s.", "BoltzTraP2, band interpolation and Boltzmann transport (9 atoms, 6 bands, 572 irreducible k-points): 12 s on 4 vCPUs (AMD EPYC).", "Together these used 15 vCPU-minutes."]}}